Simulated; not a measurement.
{"formula": "Sr2Pd3Si2", "space_group": "C2/m", "property": "optical response and colour of a metal", "method": {"name": "r²SCAN", "program": "dft", "known_error": "In our tests on 21 metals, its reflectance near 633 nm missed the measured one by 4 percentage points in the median, but by 19 to 28 in copper, TiN and AuAl₂, and in an earlier test by 38 in VN."}, "notes": ["The spectrum is that of independent particles, without local fields or spin–orbit coupling. The free electrons' damping isn't calculated, but taken as 0.1 eV. The transitions between bands are smeared by 0.1 eV, and their lifetimes, which would smooth peaks and dips, are left out.", "A reflectance is a flat surface's at normal incidence, and the colour is that of its mirror reflection in daylight. They and ε are means over polarisations. The film is free-standing and has that mean ε, and the sunlight is AM1.5G. The sphere is far smaller than the wavelength, and a value for a range is a mean over photon energy.", "The lowest plasmon is taken as the first energy at which ε₁ rises through zero with an ε₂ under 2, or under 5 if that zero is sharp. The strongest peak of energy loss can lie far higher. Over 8 eV ε₁ often grazes zero, so the plasmon can be many eV wide, and another zero could have counted. Its energy hasn't been tested against measurement."], "values": {"unscreened_plasma_energy_of_free_electrons_eV": 3.26, "least_unscreened_plasma_energy_over_polarisations_eV": 0.85, "polarisation_of_plasmon_and_onset": "in the direction in which the crystal conducts best", "lowest_plasmon_eV": 12.67, "interband_onset_eV": null, "reflectance_percent": {"450 nm": 39, "550 nm": 44, "633 nm": 49, "650 nm": 52}, "permittivity_at_633_nm": {"ε1": -1.5, "ε2": 10}, "interband_ε2": {"0.5 eV": 32, "0.75 eV": 38, "1 eV": 28, "1.25 eV": 26, "1.5 eV": 21, "2 eV": 10, "3 eV": 10, "5 eV": 4.7}, "plasmonic_quality_−ε1/ε2_at_633_nm": 0.14, "colour_CIELAB": {"L*": 72, "a*": 2, "b*": 5, "C*": 6}, "sunlight_absorbed_by_an_opaque_piece_percent": 47, "daylight_through_a_10_nm_film_percent": 41, "width_of_hyperbolic_range_eV": 0.14, "absorption_of_a_small_sphere_in_water_um2_per_um3": {"400 to 700 nm": 21, "700 to 1350 nm": 5.2}, "mean_interband_ε2_from_800_to_2500_nm": 29}, "structure": {"cell": {"a": 11.493, "b": 3.958, "c": 7.25, "beta": 115.75}, "sites": [["Sr", "4i", 0.3732, 0, 0.2356], ["Pd", "2a", 0, 0, 0], ["Pd", "4i", 0.157, 0, 0.418], ["Si", "4i", 0.3538, 0, 0.7731]], "relaxed_in": "r²SCAN", "starting_structure": "a calculated one from the Alexandria database"}, "ground_state": {"method": "r²SCAN", "program": "dft", "energy_above_hull_meV_per_atom": 76, "magnetic_order": "none"}, "notes_on_the_results": {"notes": ["The free electrons' plasma energy is 3.26 eV (5.1 along b, 2.3 at 44° from c and 0.8 at 18° from a). The plasmon is given for light polarised in the direction in which the crystal conducts best. That polarisation's ε₁ first rises through zero at 6.07 eV, but with an ε₂ of 3.1 that is too damped to count as a plasmon. With such a loss a zero counts only if its width is under a fifth of its energy, and this one's width is more than that energy. The lowest zero that is sharp, or has little loss, is the plasmon at 12.67 eV.", "Up to 8 eV, the mean ε₂ of the transitions between bands has a local peak of 39 at 0.7 eV. For light polarised in the direction in which the crystal conducts best, the ε₂ of the transitions between bands is already over 1 at 0.3 eV, the lowest energy that is looked at, so no onset is given. A clear window, in which it stays under 1 just above the plasmon, is looked for only where the plasmon lies under 5 eV.", "At 633 nm, by axis, ε is −7.7 + 9.0i along b, −0.76 + 8.8i at 58° from c and 4.0 + 13i at 32° from a. Depending on the polarisation, the reflectance runs from 41 to 63%, a contrast of 22 points.", "The absorption of a small sphere of it in water has no strong, clear peak between 0.5 and 5 eV, but rises to 82 μm² per μm³ by 5 eV. The sphere's plasmon needs ε₁ near −3.5 and a small ε₂.", "From 0.3 eV, the lowest energy that is looked at, to 0.44 eV the crystal is hyperbolic: ε₁ is negative for one polarisation and positive for another, and in both larger in size than ε₂. The loss matters least at 0.30 eV, where ε is −184 + 115i along b and 19 + 6.0i at 18° from a. Its upper end is set by the negative ε₁, and just beyond it ε is −76 + 77i along b."]}, "run_times": {"this_property": ["r²SCAN single point with independent-particle optics (7 atoms, 432 k-points, 216-point k-mesh for the optics, 110 bands, k·p interpolation between the k-points): 79 s on 4 vCPUs (AMD EPYC)."]}}